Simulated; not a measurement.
{"formula": "Y5SiTe5", "space_group": "C2/m", "property": "Bader charges", "method": {"name": "r²SCAN+rVV10, with Bader's analysis of the density", "program": "our DFT code", "known_error": "In our tests on over 100 crystals, our DFT code's and VASP's mean charges of an element differed by 0.01 e in the median, and by about 0.3 e at most, in perchlorates, where our DFT code's match a calculation with all the electrons."}, "notes": ["Sites are numbered by element in the order of the structure's list, and are given only where an element's atoms differ by 0.05 e or more.", "A Bader charge is not an oxidation state: in a salt it's usually smaller, and in an alloy it also counts how the atoms share the space.", "Our own script averages the atoms' charges, and gives any maximum of the density on a bond between two like atoms of a non-metal or metalloid to those atoms.", "Electrons between the atoms, as in an electride, count as an atom's unless the density has a maximum there.", "The values leave out spin–orbit coupling."], "values": {"mean_charges_e": {"Y": 1.77, "Si": -2.16, "Te": -1.33}, "charges_of_unlike_sites_e": {"Te1": -1.27, "Te2": -1.36, "Te3": -1.34}, "mean_basin_volumes_Å3": {"Y": 16.6, "Si": 37.3, "Te": 43.3}}, "structure": {"cell": {"a": 13.628, "b": 6.086, "c": 8.569, "beta": 108.67}, "sites": [["Y", "2a", 0, 0, 0], ["Y", "4i", 0.3439, 0, 0.1594], ["Y", "4i", 0.3444, 0, 0.6831], ["Si", "2b", 0, 0.5, 0], ["Te", "2d", 0, 0.5, 0.5], ["Te", "4i", 0.1645, 0, 0.8256], ["Te", "4i", 0.1717, 0, 0.3364]], "relaxed_in": "r²SCAN+rVV10", "starting_structure": "a calculated one from the Alexandria database"}, "ground_state": {"method": "r²SCAN+rVV10", "program": "our DFT code", "energy_above_hull_meV_per_atom": 0, "magnetic_order": "none"}, "run_times": {"this_property": ["Our DFT code, r²SCAN+rVV10 single point with Bader charges (11 atoms, 288 k-points): 17 s on 16 vCPUs (AMD EPYC)."]}}